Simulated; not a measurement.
{"formula": "TlSn2(PO4)3", "space_group": "R-3c", "property": "lattice thermal conductivity", "of": {"temperature_K": 300}, "method": {"name": "harmonic phonons by finite displacements in r²SCAN", "program": "Our DFT code for the forces and phonopy 4.13 for the interpolation, with our own scripts for the force constants and sums", "known_error": "In our tests of r²SCAN, 11 of 136 crystals with a measured structure had an imaginary mode, and in 7 crystals whose lowest mode was at 20i to 73i cm⁻¹, VASP's lay within 9 cm⁻¹ of it."}, "notes": ["The vibrations are calculated without spin–orbit coupling, which can shift them with such heavy atoms.", "The remaining notes are on the crystal's structure and ground state.", "The gap in r²SCAN is typically 20 to 30% too narrow, by our tests."], "caution": "Some of these results are doubtful; see the notes after them.", "values": {"conductivity_W_per_m_K": null}, "structure": {"cell": {"a": 8.493, "c": 24.133}, "sites": [["Tl", "6b", 0, 0, 0], ["Sn", "12c", 0, 0, 0.1532], ["P", "18e", 0.2863, 0, 0.25], ["O", "36f", 0.0257, 0.1972, 0.8999], ["O", "36f", 0.0664, 0.2215, 0.2005]], "relaxed_in": "r²SCAN", "starting_structure": "a calculated one from the Materials Cloud three-dimensional crystals database, as copied in the data set Massive Atomic Diversity"}, "ground_state": {"method": "r²SCAN", "program": "our DFT code", "energy_above_hull_meV_per_atom": 6, "magnetic_order": "none"}, "notes_on_the_results": {"notes": ["No conductivity was calculated, since the Boltzmann equation needs every phonon to be real.", "There are imaginary modes at 3 of the 4 wavevectors that were calculated. The lowest calculated mode is 74i cm⁻¹ at Γ. It has 95% of its kinetic energy on O, and moves the atoms mostly perpendicular to c. O moves furthest. So the crystal would distort at 0 K, unless zero-point motion prevents it. Heat can make such a structure stable, which harmonic phonons can't show.", "The remaining notes are on the crystal's structure and ground state.", "The crystal lies 6 meV per atom above another structure of this formula, one built by analogy with a form of RbSn₂P₃O₁₂, in space group R-3."]}, "run_times": {"this_property": ["Our DFT code, r²SCAN single point (36 atoms, 32 k-points): 23 s on 4 vCPUs (AMD EPYC).", "Our DFT code, r²SCAN single point, 85 runs: from 14 s (36 atoms, 32 k-points) to 48 s (72 atoms, 16 k-points) on 16 vCPUs (AMD EPYC), summing to 37 min.", "Our DFT code, r²SCAN DFPT permittivity and Born charges with their ground state (36 atoms, 25 k-points, further k-points of its own for the field's response): 23 s on 16 vCPUs (AMD EPYC).", "phonopy, phonon spectrum and thermal properties from given force constants (36 atoms): 12 s on 4 vCPUs (AMD EPYC).", "phonopy, phonon density of states from given force constants (36 atoms): 6 s on 4 vCPUs (AMD EPYC).", "Together these used 10 vCPU-hours."]}}